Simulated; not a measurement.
{"formula": "Cs2Zn3S4", "space_group": "Ibam", "property": "band gap under pressure", "method": {"name": "r²SCAN+rVV10, from cells of slightly less and more volume with the shape and atoms relaxed, at 0 K", "program": "dft", "known_error": "In our tests of r²SCAN on nine mostly stiff crystals without moments, the gap's dE/d ln V was on average 1.0 eV from the measured one and its dE/dP 7 meV per GPa, though a soft crystal's error per GPa can be many times that."}, "notes": ["The remaining notes are on the crystal's structure and ground state.", "The gap in r²SCAN+rVV10 is typically 20 to 30% too narrow, by our tests."], "values": {"gap_slope_with_pressure_meV_per_GPa": null, "gap_slope_with_log_volume_eV": null, "least_direct_gap_slope_with_log_volume_eV": -3.81, "hydrostatic_bulk_modulus_GPa": 35.5}, "structure": {"cell": {"a": 5.785, "b": 11.265, "c": 13.848}, "sites": [["Cs", "8j", 0.2337, 0.3796, 0], ["Zn", "4a", 0, 0, 0.25], ["Zn", "8g", 0, 0.2743, 0.25], ["S", "16k", 0.2213, 0.1329, 0.1561]], "relaxed_in": "r²SCAN+rVV10", "starting_structure": "a calculated one from the Materials Project"}, "ground_state": {"method": "r²SCAN+rVV10", "program": "dft", "energy_above_hull_meV_per_atom": 0, "band_gap_eV": 3.49, "magnetic_order": "none"}, "notes_on_the_results": {"notes": ["With 2% less and more volume (steps of 0.02 in ln V), and the shape and atoms relaxed, the pressure changes by +0.75 and −0.67 GPa, which is a bulk modulus of 35.5 GPa. Each 1% of volume changes a by 0.30%, b by 0.27% and c by 0.43%.", "The r²SCAN+rVV10 gap changes by −14 meV when squeezed and by −76 meV when stretched. Those make no single slope, as the bottom of the conduction bands moves to another k-point when squeezed. The squeezed side alone gives a dE/d ln V of 0.72 eV and the stretched side −3.82, and neither counts as a result.", "The least direct gap changes by +76 meV when squeezed and by −76 meV when stretched, so its dE/d ln V is −3.81 eV and its dE/dP is 107.3 meV per GPa."]}, "run_times": {"this_property": ["r²SCAN+rVV10 relaxation in a fixed cell, 6 runs (18 atoms, 128 k-points): from 14 s (1 step) to 27 s (4 steps) on 16 vCPUs (AMD EPYC), summing to 2.0 min.", "r²SCAN+rVV10 single point with band energies, 3 runs (18 atoms, 24 k-points, bands at 40 k-points): 11 to 15 s each on 16 vCPUs (AMD EPYC), summing to 38 s.", "Together these used 42 vCPU-minutes."]}}